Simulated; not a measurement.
{"formula": "Gd(NO3)(OH)2", "space_group": "P2_1", "property": "electric field gradients and quadrupole couplings", "method": {"name": "r²SCAN+rVV10", "program": "dft", "known_error": "In our tests on 74 crystals, none a known magnet or with a U, 83 quadrupole couplings lay typically 10% from the measured ones, but small ones can be far off, and in four salts with nearly degenerate d orbitals Fe's Mössbauer splittings were mostly 1.6 to 3 times too large."}, "notes": ["The gradients are for atoms at rest. Vzz is the tensor's principal value of largest size. A coupling is the size of eQVzz/h, for the isotope's tabulated quadrupole moment Q (Stone, IAEA, INDC(NDS)-0833, 2021). A site's number counts its element's sites in the structure's order.", "Spin–orbit coupling is left out, which can move the gradients at and beside Gd. In our tests it moved some heavy elements' by next to nothing, and Bi's in Bi₂Se₃ by over half.", "The gradient at Gd is less sure than the known error says: in our tests on three metals, Gd's was 0.4 to 1.6 times the measured one.", "The gradients are those of the magnetic state, whose order, uneven filling of the orbitals or slight distortion can give a site a gradient or an asymmetry that the structure's symmetry forbids. Where it makes a site's atoms differ, the largest is given. An NQR line leaves out the hyperfine field of that order, which would split it.", "Our tests had no ²H, and no ¹⁴N in a molecule. Where water or a CH₃, NH₃ or NH₄ group turns, a measured coupling is an average, and can be far smaller.", "The remaining notes are on the crystal's structure and ground state.", "The gap in r²SCAN+rVV10 is typically 20 to 30% too narrow, by our tests.", "r²SCAN+rVV10 can choose the wrong magnetic order, or give one to a crystal that really has none."], "caution": "Some of these results are doubtful; see the notes after them.", "values": {"sites": {"Gd": {"Vzz_1e21_V_per_m2": 8.76, "asymmetry": 0.98, "isotope": "155Gd", "quadrupole_coupling_size_MHz": 269, "highest_NQR_line_MHz": 155}, "N": {"Vzz_1e21_V_per_m2": -0.82, "asymmetry": 0.89, "Vzz_axis": "at 82° to its shortest bond (to O)", "isotope": "14N", "quadrupole_coupling_size_MHz": 0.404, "highest_NQR_line_MHz": 0.392}, "H1": {"Vzz_1e21_V_per_m2": 4.21, "asymmetry": 0.01, "isotope": "2H", "quadrupole_coupling_size_MHz": 0.291, "highest_NQR_line_MHz": 0.219}, "H2": {"Vzz_1e21_V_per_m2": 4.1, "asymmetry": 0.01, "isotope": "2H", "quadrupole_coupling_size_MHz": 0.284, "highest_NQR_line_MHz": 0.213}, "O1": {"Vzz_1e21_V_per_m2": 11.9, "asymmetry": 0.02, "isotope": "17O", "quadrupole_coupling_size_MHz": 7.39, "highest_NQR_line_MHz": 2.22}, "O2": {"Vzz_1e21_V_per_m2": 21.0, "asymmetry": 0.7, "isotope": "17O", "quadrupole_coupling_size_MHz": 13.0, "highest_NQR_line_MHz": 3.62}, "O3": {"Vzz_1e21_V_per_m2": -20.5, "asymmetry": 0.96, "isotope": "17O", "quadrupole_coupling_size_MHz": 12.7, "highest_NQR_line_MHz": 3.38}, "O4": {"Vzz_1e21_V_per_m2": 22.2, "asymmetry": 0.6, "isotope": "17O", "quadrupole_coupling_size_MHz": 13.8, "highest_NQR_line_MHz": 3.89}, "O5": {"Vzz_1e21_V_per_m2": 10.9, "asymmetry": 0.03, "isotope": "17O", "quadrupole_coupling_size_MHz": 6.76, "highest_NQR_line_MHz": 2.03}}}, "structure": {"cell": {"a": 6.245, "b": 3.71, "c": 7.663, "beta": 97}, "sites": [["Gd", "2a", 0.2362, 0, 0.4059], ["N", "2a", 0.28, 0.3772, 0.0686], ["H", "2a", 0.0999, 0.9968, 0.7613], ["H", "2a", 0.3337, 0.4795, 0.6909], ["O", "2a", 0.0229, 0.0049, 0.6437], ["O", "2a", 0.1546, 0.115, 0.0773], ["O", "2a", 0.3138, 0.5116, 0.9296], ["O", "2a", 0.3742, 0.4974, 0.2146], ["O", "2a", 0.3766, 0.4942, 0.574]], "relaxed_in": "r²SCAN+rVV10", "starting_structure": "a measured one from the Crystallography Open Database"}, "ground_state": {"method": "r²SCAN+rVV10", "program": "dft", "energy_above_hull_meV_per_atom": 0, "magnetic_order": "antiferromagnetic"}, "notes_on_the_results": {"notes": ["By Löwdin's projections, N's p orbital along the axis of Vzz holds 1.14 electrons, and the two across it 0.98 each on average. These counts move charge from anions to cations, so they compare only between sites with like neighbours, and to about 0.03 electron. In our tests an imbalance of under 0.2 electron followed the gradient poorly.", "Where the asymmetry is near 1, Vzz's sign and axis say little."]}, "run_times": {"this_property": ["r²SCAN+rVV10 single point with electric field gradients (36 atoms, 120 k-points, spin-polarised): 2.8 min on 16 vCPUs (AMD EPYC).", "r²SCAN+rVV10 single point (36 atoms, 120 k-points, spin-polarised): 3.2 min on 16 vCPUs (AMD EPYC).", "Together these used 97 vCPU-minutes."]}}